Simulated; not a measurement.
{"formula": "Ti2SnN", "space_group": "R3m", "property": "electric field gradients and quadrupole couplings", "method": {"name": "r²SCAN", "program": "dft", "known_error": "In our tests on 74 crystals, 83 quadrupole couplings of various elements lay typically 10% from the measured ones, and within 25% four times in five, though small ones can be far off."}, "notes": ["The gradients are for atoms at rest. Vzz is the tensor's principal value of largest size. A coupling is the size of eQVzz/h, for the isotope's tabulated quadrupole moment Q (Stone, IAEA, INDC(NDS)-0833, 2021). A site's number counts its element's sites in the structure's order.", "Spin–orbit coupling is left out, which can move the gradients at and beside Sn. In our tests it moved some heavy elements' by next to nothing, and Bi's in Bi₂Se₃ by over half."], "caution": "Some of these results are doubtful; see the notes after them.", "values": {"sites": {"Ti1": {"Vzz_1e21_V_per_m2": 1.03, "asymmetry": 0.0, "isotope": "49Ti", "quadrupole_coupling_size_MHz": 6.16, "highest_NQR_line_MHz": 1.32}, "Ti2": {"Vzz_1e21_V_per_m2": 1.62, "asymmetry": 0.0, "isotope": "49Ti", "quadrupole_coupling_size_MHz": 9.69, "highest_NQR_line_MHz": 2.08}, "Sn": {"Vzz_1e21_V_per_m2": -26.5, "asymmetry": 0.0}, "N": {"Vzz_1e21_V_per_m2": -0.15, "asymmetry": 0.0, "Vzz_axis": "along c", "isotope": "14N", "quadrupole_coupling_size_MHz": 0.074, "highest_NQR_line_MHz": 0.055}}}, "structure": {"cell": {"a": 3.092, "c": 20.69}, "sites": [["Ti", "3a", 0, 0, 0], ["Ti", "3a", 0, 0, 0.2239], ["Sn", "3a", 0, 0, 0.4444], ["N", "3a", 0, 0, 0.6129]], "relaxed_in": "r²SCAN", "starting_structure": "a calculated one from the Alexandria database"}, "ground_state": {"method": "r²SCAN", "program": "dft", "energy_above_hull_meV_per_atom": 30, "magnetic_order": "none"}, "notes_on_the_results": {"notes": ["By Löwdin's projections, N's p orbital along the axis of Vzz holds 1.41 electrons, and the two across it 1.41 each on average. These counts move charge from anions to cations, so they compare only between sites with like neighbours, and to about 0.03 electron. In our tests an imbalance of under 0.2 electron followed the gradient poorly.", "At Ti1, Ti2 and Sn, a coarser mesh of k-points may change the gradient by up to a quarter, or by 0.04 × 10²¹ V/m² where it is small.", "The remaining notes are on the crystal's structure and ground state.", "Another structure of this formula, one from OQMD in space group P6_3/mmc, lies 20 meV per atom below the crystal."]}, "run_times": {"this_property": ["r²SCAN single point with electric field gradients (4 atoms, 21,168 k-points): 19 s on 16 vCPUs (AMD EPYC).", "r²SCAN single point with electric field gradients (4 atoms, 7,744 k-points): 54 s on 4 vCPUs (Intel Xeon).", "r²SCAN single point (4 atoms, 4,624 k-points): 36 s on 4 vCPUs (Intel Xeon).", "Together these used 11 vCPU-minutes."]}}